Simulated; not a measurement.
{"what": "The least recoil energy that knocks O off a surface, as in sputtering and in the ion step of plasma atomic layer etching", "surface": "bare TiN(100), then modified (N replaced by 2 O: 4 in the cell, or 5.6 per nm²)", "kick": "It's given to the O atom, along the outward normal.", "series": "Other records change the material, its ending, the modifier, its coverage, the kicked atoms or the angle.", "method": "Born–Oppenheimer molecular dynamics in plane-wave PAW DFT, with r²SCAN in VASP, a cutoff of 400 eV and no dipole correction. It has a shifted 2×2 mesh, Gaussian smearing of 0.2 eV, whose free energy it follows, and the PAW files N, O and Ti_pv.", "search": "The kicked atoms are given one common velocity, and the rest start still, at 0 K. Velocity Verlet moves them on VASP's forces, with no thermostat and a time step that keeps each move under about 0.1 Å. As bonds stretch, the electrons are solved again from spin-polarised starts, and a lower state is taken. A trial near the threshold then goes back to about where that state became the lower. The energy that it still gains is added to the outward motion of the kicked atoms and their ligands. A trial ends once the leading atom has turned back, or has come clear, with whatever it carries, by 2.5 Å more than the covalent radii's sum and at least 4 Å, or by 0.8 Å less once it's over the whole slab and pulled by under 0.2 eV/Å. One that does neither in 1.6 ps or 700 steps, or that nears the slab's next image, counts as not leaving. One that is clear counts as leaving if it has energy to spare. That is its kinetic energy along the normal, less the binding that remains and the numerical drift of the total energy, of which a hot molecule, or one with atoms that weren't kicked, is charged only its rise's share. The binding comes from the slab and the fragment calculated apart, each neutral and as it stands. Kicks are tried until one that takes it off and one that doesn't lie within 6%. That assumes that a stronger kick never does less, which can fail where the atom runs into others or can take them with it. Where that seemed likely, a weaker kick was tried too.", "limits": "This is one site and one direction, and counts only the first flight. What leaves is taken to be neutral, and the electrons stay in their lowest state that was found. Their total spin is free to change, which a real flight may be too quick for, and would then cost more. There are no vibrations, which would spread the threshold, and no spin–orbit coupling, which would lower it for a heavy open-shell atom. It isn't the ion energy at which sputtering begins, since an ion passes on only part of its energy, and that has to be turned outwards.", "check_against_measurements": "Three thresholds in r²SCAN were checked against electron-beam damage. A threshold's largest part is the energy to free an atom, which was checked by 24 elements' cohesive energies, without zero-point or spin–orbit terms. In r²SCAN those are a mean of 0.36 eV (6%) off, and the differences between elements 0.51 eV (25%), of which 94% have the right sign. The three thresholds meet the marks that were set beforehand, and those differences miss theirs, of 20%. Neither check has a surface of this sort, so it's unchecked.", "slab": "Ti₃₂N₂₈O₈, over 71 Å². The slab was cut from the bulk crystal, with 4 atomic layers. The lowest 2 are held at the bulk's places. The modified layer is the lowest, in r²SCAN+rVV10 in our DFT code, of those that learned potentials proposed after 12,544 trial structures. A plasma leaves a layer that is less ordered, and often thicker. Its lattice is r²SCAN+rVV10's, from our DFT code. Its free atoms were relaxed in r²SCAN in VASP, to a largest force of 0.03 eV/Å.", "threshold_in_r²SCAN": {"eV": 10.6, "between_eV": [10.3, 10.87], "found": "as the middle of those two kicks, to within 2.7%", "the_O_leaves_just_above_it_as": "O", "ratio_to_the_frozen_removal_energy": 1.23}, "the_kicked_atoms": {"about": "In r²SCAN, before the kick. Bonds are judged by distance, up to 1.25 times the covalent radii's sum, but none is counted between a compound's cations, and only one for an H on a non-metal. Bader's charges scatter by about 0.1 e between like atoms.", "kicked_mass_Da": 16.0, "depth_of_the_O_under_the_highest_atom_Å": 2.09, "bonds_to_the_rest_Å": {"O–Ti": [2.0, 2.11, 2.13, 2.13]}, "Bader_charges_e": {"the_kicked_O": -1.31, "mean_of_the_atoms_that_hold_it": {"Ti": 1.81}}}, "frozen_removal_energy": {"about": "The energy to take the kicked atoms far away with every atom frozen, theirs and the slab's, as single points on the r²SCAN structure. The slab and the free atoms are each neutral, and each the lowest that a few starting spins led to. The other methods start from r²SCAN's electronic states, and only rVV10 has long-range dispersion. Nothing relaxes, so it's more than a desorption energy.", "eV": {"r²SCAN": 8.64, "r²SCAN+rVV10": 8.75, "PBEsol": 9.04, "RPBE": 7.97}, "the_methods": "agree that it costs energy", "spread_eV": 1.07, "spread_%_of_r²SCAN's": 12.3, "moments_in_r²SCAN_μB": {"free O": 2, "the slab that is left": 0.0}}, "trials_in_r²SCAN": [{"kick_eV": 10.3, "outcome": "the O turned back", "after_fs": 114, "steps_calculated": 72, "highest_rise_Å": 3.83, "gained_by_changes_of_spin_state_eV": 0.37, "drift_of_the_total_energy_%_of_the_kick": 0.3}, {"kick_eV": 10.87, "outcome": "O leaves", "after_fs": 79, "steps_calculated": 57, "highest_rise_Å": 4.47, "kinetic_energy_along_the_normal_eV": 0.69, "binding_that_remains_eV": 0.34, "spare_eV": 0.32, "gained_by_changes_of_spin_state_eV": 0.36, "drift_of_the_total_energy_%_of_the_kick": 0.2}, {"kick_eV": 12.39, "outcome": "O leaves", "after_fs": 53, "steps_calculated": 52, "highest_rise_Å": 4.28, "kinetic_energy_along_the_normal_eV": 2.69, "binding_that_remains_eV": 0.39, "spare_eV": 2.24, "gained_by_changes_of_spin_state_eV": 0.41, "drift_of_the_total_energy_%_of_the_kick": 0.5}], "least_energy_of_a_particle_that_could_give_the_kick": {"about": "By the kinematics of one elastic head-on collision, from the r²SCAN threshold. They hold only for one direct hit from behind the atom, as by an electron that has crossed a thin foil, and aren't thresholds for a plasma's ions.", "an_ion_eV": {"He": 16.5, "Ne": 10.7, "Ar": 13.0, "Kr": 19.7, "Xe": 27.3}, "an_electron_keV": 72.1}, "tests_of_the_method": {"The frozen removal energy in r²SCAN on a shifted 4×4 mesh": {"eV": 8.7, "difference_eV": 0.06, "difference_%": 0.7}}, "structure": {"about": "In Å, with atoms counted from 0.", "cell": [[8.449, 0.0, 0.0], [0.0, 8.449, 0.0], [0.0, 0.0, 22.4]], "symbols": ["Ti", "Ti", "Ti", "Ti", "Ti", "Ti", "Ti", "Ti", "N", "N", "N", "N", "N", "N", "N", "N", "Ti", "Ti", "Ti", "Ti", "Ti", "Ti", "Ti", "Ti", "N", "N", "N", "N", "N", "N", "N", "N", "Ti", "Ti", "Ti", "Ti", "N", "N", "N", "Ti", "Ti", "Ti", "Ti", "N", "N", "N", "Ti", "Ti", "Ti", "Ti", "N", "N", "N", "Ti", "Ti", "Ti", "Ti", "N", "N", "N", "O", "O", "O", "O", "O", "O", "O", "O"], "positions": [[2.112, 4.224, 2.0], [4.224, 6.336, 2.0], [2.112, 0.0, 2.0], [4.224, 2.112, 2.0], [6.336, 4.224, 2.0], [0.0, 6.336, 2.0], [6.336, 0.0, 2.0], [0.0, 2.112, 2.0], [4.224, 4.224, 2.0], [6.336, 6.336, 2.0], [4.224, 0.0, 2.0], [6.336, 2.112, 2.0], [0.0, 4.224, 2.0], [2.112, 6.336, 2.0], [0.0, 0.0, 2.0], [2.112, 2.112, 2.0], [4.224, 4.224, 4.112], [6.336, 6.336, 4.112], [4.224, 0.0, 4.112], [6.336, 2.112, 4.112], [0.0, 4.224, 4.112], [2.112, 6.336, 4.112], [0.0, 0.0, 4.112], [2.112, 2.112, 4.112], [6.336, 4.224, 4.112], [0.0, 6.336, 4.112], [6.336, 0.0, 4.112], [0.0, 2.112, 4.112], [2.112, 4.224, 4.112], [4.224, 6.336, 4.112], [2.112, 0.0, 4.112], [4.224, 2.112, 4.112], [6.336, 4.343, 6.226], [-0.026, 6.355, 6.248], [6.336, -0.099, 6.19], [0.047, 2.094, 6.242], [2.112, 6.331, 6.265], [-0.005, -0.002, 6.292], [2.112, 2.105, 6.294], [0.016, 4.192, 8.248], [2.112, 6.22, 8.652], [-0.093, 0.071, 8.585], [2.112, 2.185, 8.586], [2.112, -0.021, 8.443], [2.112, 4.236, 8.394], [4.276, 2.134, 8.377], [10.561, -0.024, 6.245], [4.177, 2.094, 6.242], [10.561, -4.208, 6.262], [4.251, -2.094, 6.248], [6.337, 2.124, 6.261], [4.238, -4.226, 6.249], [6.337, -2.108, 6.225], [2.112, 0.012, 10.418], [6.337, 2.146, 8.207], [4.208, -4.257, 8.248], [4.317, 0.071, 8.585], [8.397, 2.134, 8.377], [4.23, -0.002, 6.292], [-0.014, 4.223, 6.249], [0.178, -0.03, 10.335], [2.112, 1.893, 10.381], [2.112, 6.515, 10.394], [-2.112, 0.1, 8.318], [4.047, -0.03, 10.335], [0.134, 6.307, 8.27], [4.09, -2.141, 8.27], [6.337, -4.303, 8.33]], "held_atoms": [0, 1, 2, 3, 4, 5, 6, 7, 8, 9, 10, 11, 12, 13, 14, 15, 16, 17, 18, 19, 20, 21, 22, 23, 24, 25, 26, 27, 28, 29, 30, 31], "kicked_atoms": [67], "direction_of_the_kick": [0, 0, 1], "moves_of_over_0.2_Å_by_the_end_of_the_trial_at_10.87_eV": {"Ti 54": [0.0, 0.16, 0.37], "O 67": [0.0, -1.39, 4.47]}}, "run_times": ["r²SCAN relaxation in VASP (68 atoms): 2,049 s on 32 vCPUs (AMD EPYC).", "single point in VASP (r²SCAN), 6 runs (67 to 68 atoms): 180 to 1,406 s each on 32 vCPUs (AMD EPYC, Intel Xeon).", "single points of a free atom or molecule in VASP, in several spin states (r²SCAN) (1 atoms): 37 s on 16 vCPUs (AMD EPYC).", "a leg of a r²SCAN trajectory in VASP, 11 runs (68 atoms): 1,868 to 8,402 s each on 32 vCPUs (AMD EPYC, Intel Xeon).", "single points in VASP (r²SCAN, r²SCAN+rVV10, PBEsol, RPBE), 2 runs (67 to 68 atoms): 351 to 431 s each on 32 vCPUs (AMD EPYC).", "single points of a free atom or molecule in VASP, in several spin states (r²SCAN, r²SCAN+rVV10, PBEsol, RPBE) (1 atoms): 45 s on 16 vCPUs (AMD EPYC).", "r²SCAN single point in VASP, with Bader's charges by critic2 (68 atoms): 173 s on 32 vCPUs (Intel Xeon)."]}